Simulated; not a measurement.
{"formula": "BaCu2V2O8", "space_group": "I-42d", "property": "Bader charges", "method": {"name": "r²SCAN+U (U = 3 eV on Cu and 1 eV on V), with Bader's analysis of the density", "program": "our DFT code", "known_error": "In our tests on over 100 crystals, our DFT code's and VASP's mean charges of an element differed by 0.01 e in the median, and by about 0.3 e at most, in perchlorates, where our DFT code's match a calculation with all the electrons."}, "notes": ["Sites are numbered by element in the order of the structure's list, and are given only where an element's atoms differ by 0.05 e or more.", "A Bader charge is not an oxidation state: in a salt it's usually smaller, and in an alloy it also counts how the atoms share the space.", "Our own script averages the atoms' charges, and gives any maximum of the density on a bond between two like atoms of a non-metal or metalloid to those atoms.", "The remaining notes are on the crystal's structure and ground state.", "In our tests on ten oxides and oxychlorides of divalent Cu, the gap in r²SCAN with a U missed measured ones by 0.4 eV on average, and was from 1.0 too narrow to 0.4 too wide.", "r²SCAN+U can choose the wrong magnetic order, or give one to a crystal that really has none."], "structure": {"cell": {"a": 12.819, "c": 8.121}, "sites": [["Ba", "4a", 0, 0, 0], ["Ba", "4b", 0, 0, 0.5], ["Cu", "16e", 0.1583, 0.1755, 0.2564], ["V", "8d", 0.4461, 0.25, 0.125], ["V", "8d", 0.9028, 0.25, 0.125], ["O", "16e", 0.0199, 0.6628, 0.0322], ["O", "16e", 0.0226, 0.6599, 0.5246], ["O", "16e", 0.1304, 0.1825, 0.4895], ["O", "16e", 0.172, 0.677, 0.268]], "relaxed_in": "r²SCAN+U (U = 3 eV on Cu and 1 eV on V)", "starting_structure": "a measured one from the Crystallography Open Database"}, "values": {"mean_charges_e": {"Ba": 1.66, "Cu": 1.29, "V": 2.27, "O": -1.1}, "charges_of_unlike_sites_e": {"O1": -1.06, "O2": -1.11, "O3": -1.09, "O4": -1.13}, "mean_basin_volumes_Å3": {"Ba": 22.9, "Cu": 9.3, "V": 7.5, "O": 13.8}}, "ground_state": {"method": "r²SCAN+U", "program": "our DFT code", "energy_above_hull_meV_per_atom": 0, "magnetic_order": "antiferromagnetic"}, "run_times": {"this_property": ["Our DFT code, r²SCAN+U single point with Bader charges (52 atoms, 81 k-points, spin-polarised): 6.0 min on 16 vCPUs (AMD EPYC)."]}}